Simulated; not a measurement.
{"material": "amorphous SiO₂/largely crystalline HfO₂ with an oxide layer of 50% Li and 50% Nb", "family": "dipole layers between amorphous silica and largely crystalline hafnia", "design": {"dopant": "Li", "codopant": "Nb", "share": 50}, "added_cations_1e14_per_cm2": {"Li": 3.63, "Nb": 3.63}, "method": "Learned potentials made this structure. NEP89 quenched the two films, and PET-MAD relaxed them, and then, with every mass set to 25 u, melted the middle of the stack at 5000 K, held it at 3200 K for 4.5 ps, cooled it to 1400 K in 9 ps and then to 100 K, and relaxed it. r²SCAN at 500 eV (PAW, Γ point, dipole correction) then relaxed it for up to 12 steps, towards 0.12 eV/Å. Atoms tagged 0 stayed where the potentials put them, and those tagged 2 moved as one body. The undoped stacks' and crystalline oxides' values were calculated beforehand in the DFT code, with the same PAW files. A threshold shift is the vacuum step of a blank, which is the same stack with a layer of HfO₂, less this stack's.", "check_against_measurements": "This method missed its check: for six elements, differences between mean shifts were 0.32 V off, where 0.25 was allowed and predicting no change gives 0.44. That supports a large change's direction, and not its size. The other quantities are unchecked. No measured shift was compared for Li. No measured shift was compared for Nb.", "limits": "There is no silicon channel, gate metal or fixed charge, and the layer was put at the interface by hand. The potentials have no explicit long-range electrostatics. PET-MAD's energies favour large dipoles more than r²SCAN's do, so it probably exaggerates differences between layers. The slab's free faces can set its gap. The melt's height is fixed by an assumed volume for each oxide, which the added thickness mostly repeats.", "note": "This is one small glass. Its step scatters from glass to glass by 0.6 to 1.2 V, depending on the layer, so only the mean of many is a prediction. A state's shares are as the DFT code divides it among the atoms, and another division would give other shares.", "zero_of_the_shifts": "The blank only adds HfO₂ to HfO₂, which should shift nothing, yet its vacuum step lies 0.26 ± 0.05 V from that of the stack with no layer, for an unknown cause. So the zero of these shifts is unsure by about that much, and those from the blank were mostly more negative than the measured ones.", "threshold_shift_of_all_cells_V": {"mean": -0.575, "standard_error": 0.079, "cells": 125, "mean_from_the_stack_with_no_layer": -0.315}, "r2SCAN": {"vacuum_step_hafnia_less_silica_eV": -1.286, "slab_gap_eV": 3.586, "highest_filled_state_shares": {"Si": 0.0, "O": 0.93, "Hf": 0.05, "Li": 0.01, "Nb": 0.0}, "lowest_empty_state_shares": {"Si": 0.01, "O": 0.33, "Hf": 0.02, "Li": 0.0, "Nb": 0.63}, "threshold_shift_V": -0.319, "largest_force_left_eV_per_angstrom": 0.112, "dopants": {"Li": {"effective_coordination_number": 3.77, "oxygen_bond_angstrom": 2.044, "share_of_its_oxygens_on_Si": 0.2, "share_of_its_oxygens_on_Hf": 0.87}, "Nb": {"effective_coordination_number": 4.74, "oxygen_bond_angstrom": 1.942, "share_of_its_oxygens_on_Si": 0.32, "share_of_its_oxygens_on_Hf": 0.58}}, "Si_O_Si_bridges": 43, "oxygens_on_one_Si": 10, "O_O_bonds": 0}, "structure_from_the_learned_potentials": {"cell_angstrom": [10.5, 10.5, 29.0], "elements": "Si Si O O Si O O Si O Si Si Si O O O O Si Si O O O O Si O O O O O Si O Si O O O O O Si O Si O Si O O O O O O O O O Si O Si Si Si Si O Si O O O O O Si Si O O O O O O Si O Hf O Hf O O O O O O O O O Hf O Hf Hf O O O O O O Hf Hf O Hf Hf O O O O O O Hf Hf O Hf Hf Hf O O Hf O Hf O O Hf O Hf O O Hf Hf O Hf O O O O O O Hf O O O O Hf O Hf O O O Li Nb Li O Nb O Nb O O Li O O Li O O O Nb O O", "tags": "01100001000110100010110101011010010101101011100000010111000111101101010122212111112121121221121211112112222111212221222222221211222111221122111111111111111111111111", "positions_angstrom": [[4.136, 7.156, 6.527], [8.02, 9.991, 12.92], [7.472, 2.146, 10.879], [8.192, 3.64, 8.845], [0.783, 10.255, 6.179], [3.46, 0.611, 9.211], [5.888, 6.121, 8.746], [3.891, 6.448, 11.781], [10.328, 5.417, 8.124], [1.398, 2.364, 6.672], [1.23, 7.497, 6.098], [5.05, 7.036, 14.511], [8.784, 9.236, 11.736], [1.045, 3.868, 6.248], [2.002, 3.681, 9.664], [9.166, 0.664, 9.044], [3.33, 0.616, 7.604], [4.938, 7.411, 9.142], [4.971, 6.828, 12.909], [4.761, 0.127, 7.064], [6.194, 2.445, 13.371], [9.127, 4.75, 14.827], [5.347, 4.935, 7.723], [1.531, 0.897, 13.472], [4.253, 4.158, 8.633], [6.567, 6.472, 14.901], [7.31, 9.97, 7.28], [1.01, 6.09, 10.205], [10.141, 8.485, 11.308], [4.71, 5.647, 6.408], [8.642, 2.257, 9.745], [0.608, 2.029, 8.053], [0.932, 1.259, 5.543], [1.529, 1.349, 10.612], [3.703, 7.352, 8.086], [3.972, 4.954, 11.148], [5.804, 9.42, 7.348], [3.972, 2.44, 10.856], [0.18, 4.467, 14.259], [8.168, 1.87, 6.898], [0.929, 2.476, 9.628], [9.794, 10.191, 6.775], [6.576, 0.023, 12.34], [3.321, 10.437, 11.838], [2.378, 6.585, 12.336], [0.265, 6.257, 5.655], [1.03, 7.616, 7.727], [5.348, 8.243, 6.28], [2.071, 10.156, 7.197], [5.714, 8.797, 8.852], [7.937, 3.423, 7.272], [10.026, 2.781, 10.39], [8.584, 0.428, 7.522], [2.048, 10.013, 12.812], [3.583, 3.827, 10.07], [0.911, 6.086, 11.842], [6.418, 3.913, 7.095], [10.377, 4.962, 6.562], [2.784, 7.264, 5.67], [4.289, 7.462, 10.594], [0.916, 9.393, 11.769], [0.416, 4.754, 12.639], [1.197, 5.386, 15.078], [0.256, 6.779, 8.892], [3.13, 1.049, 10.7], [0.42, 2.888, 14.444], [2.973, 2.084, 6.974], [9.977, 7.998, 9.729], [0.846, 8.879, 5.328], [10.255, 7.154, 12.221], [8.918, 4.305, 6.317], [7.107, 1.58, 12.365], [3.551, 0.343, 23.608], [10.171, 7.34, 22.145], [6.037, 2.091, 21.845], [0.752, 7.363, 18.347], [6.035, 5.59, 21.852], [4.656, 7.342, 19.9], [6.371, 3.656, 16.106], [9.9, 5.535, 18.029], [1.537, 9.372, 18.842], [8.922, 7.37, 15.991], [0.786, 9.089, 21.852], [2.168, 7.232, 19.755], [0.783, 5.591, 21.858], [2.814, 4.931, 16.15], [1.854, 5.57, 17.927], [2.258, 2.091, 23.237], [8.542, 2.023, 19.603], [8.8, 3.839, 23.613], [8.76, 2.096, 21.649], [7.458, 7.363, 19.647], [9.875, 0.317, 19.93], [3.513, 2.098, 21.653], [9.71, 2.218, 17.955], [10.171, 3.84, 22.142], [3.494, 2.162, 19.526], [2.228, 3.898, 19.771], [0.71, 3.765, 18.442], [0.438, 0.334, 17.992], [6.036, 9.09, 21.849], [2.013, 7.986, 16.632], [4.361, 5.262, 17.757], [3.512, 9.088, 21.656], [3.549, 3.84, 23.611], [8.758, 5.59, 21.656], [2.257, 5.589, 23.241], [3.404, 8.982, 19.519], [3.681, 3.311, 15.154], [8.381, 9.127, 19.528], [2.257, 9.089, 23.24], [2.166, 1.891, 15.191], [8.8, 0.343, 23.603], [8.798, 7.34, 23.615], [7.506, 9.089, 23.237], [9.704, 8.916, 17.928], [10.174, 0.341, 22.136], [6.358, 3.839, 23.662], [3.508, 5.59, 21.655], [7.508, 2.091, 23.233], [3.548, 7.34, 23.61], [4.924, 0.341, 22.138], [6.361, 0.342, 23.662], [1.108, 3.839, 23.668], [3.35, 5.6, 19.521], [7.506, 5.589, 23.24], [9.889, 3.828, 20.063], [5.824, 3.931, 18.059], [1.111, 0.341, 23.663], [1.108, 7.342, 23.672], [6.358, 7.341, 23.665], [2.476, 9.096, 14.063], [7.349, 0.431, 19.413], [4.314, 0.319, 19.997], [4.92, 3.84, 22.137], [8.76, 9.086, 21.654], [7.426, 3.734, 19.308], [7.222, 5.672, 17.647], [0.786, 2.092, 21.849], [4.921, 7.338, 22.139], [1.829, 0.271, 16.398], [8.538, 5.65, 19.502], [9.961, 7.304, 19.994], [9.543, 0.23, 16.276], [8.583, 1.091, 13.042], [8.675, 1.896, 16.108], [7.958, 5.81, 15.902], [5.7, 0.226, 18.136], [1.692, 3.196, 16.75], [8.405, 9.279, 16.23], [4.062, 0.827, 15.182], [3.167, 9.223, 15.935], [4.136, 9.376, 17.659], [1.681, 1.66, 18.871], [10.463, 1.784, 12.951], [4.804, 2.2, 17.929], [4.848, 8.497, 15.156], [6.026, 7.412, 18.445], [6.812, 1.01, 15.836], [4.749, 3.895, 19.984], [3.954, 6.102, 15.144], [5.52, 2.104, 15.194], [7.991, 9.246, 14.329], [7.148, 9.12, 17.548]]}, "structure_after_r2SCAN": {"cell_angstrom": [10.5, 10.5, 29.0], "elements": "Si Si O O Si O O Si O Si Si Si O O O O Si Si O O O O Si O O O O O Si O Si O O O O O Si O Si O Si O O O O O O O O O Si O Si Si Si Si O Si O O O O O Si Si O O O O O O Si O Hf O Hf O O O O O O O O O Hf O Hf Hf O O O O O O Hf Hf O Hf Hf O O O O O O Hf Hf O Hf Hf Hf O O Hf O Hf O O Hf O Hf O O Hf Hf O Hf O O O O O O Hf O O O O Hf O Hf O O O Li Nb Li O Nb O Nb O O Li O O Li O O O Nb O O", "tags": "01100001000110100010110101011010010101101011100000010111000111101101010122212111112121121221121211112112222111212221222222221211222111221122111111111111111111111111", "positions_angstrom": [[4.136, 7.156, 6.527], [8.001, 9.857, 12.732], [7.464, 2.137, 10.865], [8.192, 3.64, 8.845], [0.783, 10.255, 6.179], [3.46, 0.611, 9.211], [5.888, 6.121, 8.746], [3.968, 6.394, 11.753], [10.328, 5.417, 8.124], [1.398, 2.364, 6.672], [1.23, 7.497, 6.098], [5.243, 6.59, 14.386], [9.011, 9.308, 11.637], [1.045, 3.868, 6.248], [2.003, 3.672, 9.671], [9.166, 0.664, 9.044], [3.33, 0.616, 7.604], [4.938, 7.411, 9.142], [5.163, 6.722, 12.775], [4.761, 0.127, 7.064], [6.069, 2.126, 13.344], [9.219, 4.482, 14.572], [5.347, 4.935, 7.723], [1.41, 0.486, 13.319], [4.253, 4.158, 8.633], [6.726, 6.034, 14.797], [7.31, 9.97, 7.28], [1.128, 6.165, 10.144], [10.233, 8.386, 11.204], [4.71, 5.647, 6.408], [8.636, 2.253, 9.737], [0.608, 2.029, 8.053], [0.932, 1.259, 5.543], [1.536, 1.346, 10.63], [3.703, 7.352, 8.086], [4.049, 4.914, 11.115], [5.804, 9.42, 7.348], [3.983, 2.43, 10.848], [0.254, 4.258, 13.969], [8.168, 1.87, 6.898], [0.93, 2.467, 9.634], [9.794, 10.191, 6.775], [6.611, -0.132, 12.03], [3.418, 10.417, 11.782], [2.459, 6.482, 12.324], [0.265, 6.257, 5.655], [1.03, 7.616, 7.727], [5.348, 8.243, 6.28], [2.071, 10.156, 7.197], [5.714, 8.797, 8.852], [7.937, 3.423, 7.272], [10.024, 2.749, 10.391], [8.584, 0.428, 7.522], [2.145, 9.752, 12.596], [3.591, 3.81, 10.06], [0.997, 6.054, 11.773], [6.418, 3.913, 7.095], [10.377, 4.962, 6.562], [2.784, 7.264, 5.67], [4.27, 7.458, 10.58], [1.161, 9.131, 11.431], [0.462, 4.656, 12.383], [1.251, 5.182, 14.809], [0.256, 6.779, 8.892], [3.144, 1.048, 10.692], [0.575, 2.687, 14.048], [2.973, 2.084, 6.974], [9.863, 7.894, 9.676], [0.846, 8.879, 5.328], [10.322, 7.102, 12.184], [8.918, 4.305, 6.317], [7.048, 1.436, 12.276], [3.5, 0.071, 23.233], [10.12, 7.069, 21.77], [5.986, 1.82, 21.47], [0.75, 7.204, 17.976], [5.983, 5.318, 21.477], [4.611, 7.068, 19.523], [6.627, 3.055, 16.007], [9.6, 5.166, 17.419], [1.496, 9.122, 18.504], [8.955, 7.254, 15.686], [0.734, 8.817, 21.477], [2.133, 6.997, 19.398], [0.732, 5.32, 21.483], [2.834, 4.613, 15.853], [1.689, 5.293, 17.626], [2.207, 1.82, 22.862], [8.498, 1.77, 19.248], [8.748, 3.568, 23.238], [8.709, 1.824, 21.274], [7.432, 7.113, 19.402], [9.813, 0.06, 19.584], [3.462, 1.826, 21.278], [9.665, 1.957, 17.598], [10.119, 3.569, 21.767], [3.463, 1.88, 19.14], [2.198, 3.605, 19.426], [0.678, 3.444, 18.098], [0.364, 0.073, 17.621], [5.984, 8.818, 21.474], [2.106, 7.671, 16.345], [4.256, 4.952, 17.419], [3.46, 8.817, 21.281], [3.498, 3.569, 23.236], [8.706, 5.318, 21.281], [2.206, 5.318, 22.866], [3.38, 8.717, 19.171], [3.732, 2.908, 14.967], [8.308, 8.893, 19.167], [2.205, 8.818, 22.865], [2.146, 1.552, 14.931], [8.748, 0.072, 23.228], [8.747, 7.069, 23.24], [7.455, 8.817, 22.862], [9.649, 8.724, 17.594], [10.123, 0.069, 21.761], [6.307, 3.568, 23.287], [3.457, 5.318, 21.28], [7.456, 1.82, 22.858], [3.497, 7.068, 23.235], [4.872, 0.07, 21.763], [6.309, 0.071, 23.288], [1.057, 3.567, 23.294], [3.253, 5.333, 19.172], [7.454, 5.318, 22.865], [9.854, 3.612, 19.674], [5.824, 3.707, 17.758], [1.06, 0.07, 23.288], [1.057, 7.071, 23.297], [6.306, 7.07, 23.29], [2.664, 8.793, 13.774], [7.295, 0.208, 19.04], [4.29, 0.065, 19.649], [4.869, 3.569, 21.762], [8.709, 8.815, 21.279], [7.364, 3.463, 19.048], [7.067, 5.442, 17.414], [0.735, 1.821, 21.474], [4.869, 7.067, 21.764], [1.727, -0.047, 16.099], [8.449, 5.393, 19.137], [9.952, 6.917, 19.56], [9.398, 0.026, 15.933], [8.487, 0.959, 13.025], [8.486, 1.753, 15.823], [8.261, 5.58, 15.814], [5.709, -0.096, 17.816], [1.668, 2.91, 16.413], [8.208, 9.138, 15.913], [3.997, 0.399, 15.012], [3.28, 8.915, 15.648], [4.14, 9.217, 17.374], [1.62, 1.407, 18.528], [10.476, 1.511, 12.688], [4.757, 1.933, 17.493], [4.916, 7.984, 15.148], [6.042, 7.132, 18.109], [6.705, 0.388, 15.636], [4.706, 3.599, 19.607], [4.114, 5.547, 14.754], [5.464, 1.69, 15.172], [7.831, 8.942, 14.02], [7.081, 8.766, 17.339]]}, "run_times": ["melt and quench of 2 cells with the learned potential PET-MAD, 64 runs (164 atoms): 2,127 to 5,883 s each on 4 vCPUs (AMD EPYC, Intel Xeon).", "r²SCAN relaxation, 125 runs (164 atoms): 100 to 627 s each on 16 vCPUs (AMD EPYC, Intel Xeon).", "HSE06 single point, 4 runs (164 atoms): 667 to 823 s each on 16 vCPUs (AMD EPYC, Intel Xeon)."]}